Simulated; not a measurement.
{"formula": "ErCoC2", "space_group": "Amm2", "property": "surface energy and work function", "of": {"face": "(0 1 1)", "terminations": ["half a plane of Er, with C at 0.54 Å beneath it as cut", "half a plane of Er, with Co at 1.37 Å beneath it as cut"]}, "method": {"name": "r²SCAN on a slab", "program": "our DFT code", "known_error": "In our r²SCAN tests, work functions were 0.2 eV too low on average and up to 0.7 (37 faces of 16 crystals), and five elements' mean surface energies within 21% of measurement; compounds' are untested."}, "notes": ["The slab has no spin, so any moment that Co would take up at the face is left out.", "The surface stress is rough: in our test on one face of a metal, it went from 0.8 to 1.9 N/m with the mesh and the thickness.", "The cut leaves half of one plane on each side, and a face that ends in a whole plane can have very different values.", "The cut breaks 30.8 Er–C (2.60 to 2.62 Å), 23.1 Er–Co (2.87 to 2.91 Å) and 7.7 Co–C (1.91 Å) bonds per nm², for the two new faces together.", "The slab's two sides differ, so its energy and stress are their means, and any pair of numbers is in the order of the terminations.", "The slab is bare and stoichiometric. A learned potential (PET-OMat) chose its cut and starting positions, from which r²SCAN relaxed it, with its middle held. A reconstruction may have been missed, and no other thickness was tried.", "The remaining notes are on the crystal's structure and ground state.", "Er is calculated as trivalent, with its 4f electrons held in the core, so their moment and levels are left out. Its PAW file is pslibrary's, regenerated with an added f projector that was set by agreement with VASP."], "caution": "Some of these results are doubtful; see the notes after them.", "structure": {"cell": {"a": 3.499, "b": 4.456, "c": 5.933}, "sites": [["Er", "2a", 0, 0, 0], ["Co", "2b", 0.5, 0, 0.3842], ["C", "4e", 0.5, 0.1544, 0.693]], "relaxed_in": "r²SCAN", "starting_structure": "a calculated one from the Materials Project", "slab": {"atoms": 32, "thickness_A": 14.3, "surface_cell": {"a": 3.71, "b": 7.0, "gamma": 90.0}}}, "values": {"mean_surface_energy_J_per_m2": 2.67, "work_function_eV": [2.58, 2.63], "mean_tensile_surface_stress_averaged_over_directions_N_per_m": -0.8, "outer_atoms_move_out_from_slab_middle_A": [{"Er": -0.17}, {"Er": -0.11}]}, "ground_state": {"method": "r²SCAN", "program": "our DFT code", "energy_above_hull_meV_per_atom": 0, "magnetic_order_without_4f_moments": "none"}, "notes_on_the_results": {"notes": ["Those differ slightly, which adds to the error of any difference between the runs, and can by itself fail a check.", "Another cut of this face gives 2.5 J/m², as the mean of its two sides."]}, "run_times": {"this_property": ["The learned potential PET-OMat, first guess at the structure, which DFT may not use (4 atoms): 9 s on 4 vCPUs (AMD EPYC).", "The learned potential PET-OMat, screening and relaxations of candidate slabs, 3 runs (at most 112 atoms): from 42 s (1 face) to 2.9 min (12 faces) on 16 vCPUs (AMD EPYC), summing to 4.5 min.", "Our DFT code, r²SCAN relaxation in a fixed cell, 4 runs (cell with vacuum): from 25 s (16 atoms, 110 k-points, 5 steps) to 84 s (32 atoms, 60 k-points, 7 steps) on 16 vCPUs (AMD EPYC), summing to 3.3 min.", "Our DFT code, r²SCAN single point, 5 runs: from 15 s (8 atoms, 2,470 k-points) to 70 s (32 atoms, 120 k-points, cell with vacuum) on 16 vCPUs (AMD EPYC), summing to 3.2 min.", "Our DFT code, r²SCAN single point, 2 runs (4 atoms): 45 s (4,560 k-points) and 72 s (4,290 k-points) on 4 vCPUs (AMD EPYC).", "Our DFT code, r²SCAN single point (32 atoms, 130 k-points, cell with vacuum): 3.4 min on 16 vCPUs (AMD EPYC).", "Together these used 4.0 vCPU-hours.", "These runs were for 4 cuts of its faces together."]}}